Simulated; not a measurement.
{"formula": "AgV2AsO8", "space_group": "P-3m1", "property": "refractive index and optical absorption", "method": {"name": "r²SCAN by independent particles, moved to HSE06's gap, without excitons, local fields, phonons or spin–orbit coupling", "program": "dft", "known_error": "In our tests on 54 crystals with direct gaps over 1.2 eV, it missed the refractive index measured below the gap by 3% on average, while Abbe numbers were about a quarter too high, and absorption near the edge was often only half the measured."}, "notes": ["The onsets share the error of HSE06's gap. In our tests on 25 oxides of early transition metals to which it gave 2 to 4 eV, HSE06 missed the measured gap, mostly an edge of absorption, by 0.4 eV on average, and was usually too wide.", "The remaining notes are on the crystal's structure and ground state.", "r²SCAN puts Cu's and Ag's filled d levels too high, so such a compound's gap is typically 0.8 to 1.5 eV too narrow, and can close."], "caution": "Some of these results are doubtful; see the notes after them.", "structure": {"cell": {"a": 5.394, "c": 6.414}, "sites": [["Ag", "1a", 0, 0, 0], ["V", "2d", "1/3", "2/3", 0.2483], ["As", "1b", 0, 0, 0.5], ["O", "2d", "1/3", "2/3", -0.001], ["O", "6i", 0.1549, 0.8451, 0.3313]], "relaxed_in": "r²SCAN", "starting_structure": "a calculated one from the Alexandria database"}, "values": {"refractive_index_at_long_wavelengths": 2.01, "electronic_permittivity": 4.05, "refractive_index_at_589_nm": 2.07, "refractive_index_at_589_nm_by_polarisation": {"across c": 2.04, "along c": 2.14}, "birefringence_at_long_wavelengths": 0.099, "birefringence_at_589_nm": 0.098, "abbe_number": 22, "onset_of_direct_absorption_at_1_per_μm_eV": 3.66, "onset_above_band_gap_eV": 0.19, "onset_of_direct_absorption_at_10_per_μm_eV": 4.16, "direct_absorption_at_589_nm_per_μm": 0, "efficiency_of_an_ideal_solar_cell_0.5_μm_thick_by_direct_absorption_percent": 0.7}, "ground_state": {"method": "r²SCAN", "program": "dft", "energy_above_hull_meV_per_atom": 82, "magnetic_order": "none"}, "notes_on_the_results": {"notes": ["Every transition is moved up by 1.31 eV, which makes the least direct gap 3.47 eV, as in HSE06. That is also its band gap.", "The transition across r²SCAN's least direct gap, at M, is forbidden or nearly so: its Kane energy 2|p|²/m is under 0.01 eV. No transition at that point up to 3.0 eV higher has a mean Kane energy of 1 eV.", "The polarisations' onsets lie close together: their spread, from where one reaches 1 per μm to where all do, is 0.02 eV.", "Up to 10 eV, the mean ε₂, smoothed by 0.1 eV, has 5 peaks, of which the lowest in energy and the most prominent are 1.1 at 4.3 eV, 5.2 at 6.2 eV, 4.5 at 8.4 eV and 4.8 at 9.6 eV.", "Spin–orbit coupling, which is left out, narrows the band gap by 0.08 eV, and may move the onsets by as much."]}, "run_times": {"this_property": ["HSE06 single point (12 atoms, 72 k-points): 12 s on 16 vCPUs (AMD EPYC).", "r²SCAN single point with independent-particle optics (12 atoms, 135 k-points, 100 bands, k·p interpolation between the k-points): 40 s on 4 vCPUs (AMD EPYC).", "r²SCAN single point with independent-particle optics (12 atoms, 135 k-points, 1 k-point for the optics, 28 empty bands): 13 s on 4 vCPUs (AMD EPYC).", "Together these used 6.7 vCPU-minutes."]}}